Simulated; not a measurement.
{"formula": "Ba7CuFe6F34", "space_group": "C2/m", "property": "magnetic ground state among collinear orders", "method": {"name": "r²SCAN+U (U = 3 eV on Cu and 2.5 eV on Fe)", "program": "dft", "known_error": "On oxides and halides with a U in our tests, it told rightly whether a magnet has a net moment or is an antiferromagnet in 158 of 184, missed measured ordered moments by 0.3 μB on average, and gave an order to 10 of 11 that really have none. Its competing phases and elements may have used one too. Put on one zero, their energies agreed within 0.13 meV per atom in nine of ten, but about one magnetic run in fifty ended in another state."}, "notes": ["The moments are spins alone, and a site's is that within a sphere whose radius is about 0.4 of its atom's shortest bond.", "A label such as Fe1 counts that element's sites, in the structure's order.", "In our tests on five chlorides and bromides, the gap in r²SCAN with a U was up to 1.5 eV too narrow. We have tested no fluoride, whose gap may be several eV too narrow.", "Where Cu is beyond divalent, the gap and the moments can be false: r²SCAN with a U gave both to LaCuO₃, whose films are paramagnetic metals (Wang et al., arXiv:2504.07369, 2025)."], "caution": "Some of these results are doubtful; see the notes after them.", "structure": {"cell": {"a": 17.011, "b": 11.371, "c": 7.683, "beta": 101.61}, "sites": [["Ba", "2a", 0, 0, 0], ["Ba", "4i", 0.2641, 0, 0.1308], ["Ba", "8j", 0.1406, 0.2994, 0.3001], ["Cu", "2d", 0, 0.5, 0.5], ["Fe", "4i", 0.1743, 0, 0.5414], ["Fe", "8j", 0.1097, 0.2438, 0.8004], ["F", "4i", 0.1131, 0, 0.303], ["F", "4i", 0.2542, 0, 0.7611], ["F", "4i", 0.441, 0, 0.6788], ["F", "8j", -0.0002, 0.2052, 0.2016], ["F", "8j", 0.0848, 0.3633, 0.6132], ["F", "8j", 0.1087, 0.1238, 0.6118], ["F", "8j", 0.1196, 0.3689, 0.9702], ["F", "8j", 0.1339, 0.1306, 0.9959], ["F", "8j", 0.2219, 0.2603, 0.8046], ["F", "8j", 0.2392, 0.1183, 0.4546]], "relaxed_in": "r²SCAN+U (U = 3 eV on Cu and 2.5 eV on Fe)", "starting_structure": "a measured one from the Crystallography Open Database"}, "values": {"magnetic_order": "ferrimagnetic", "kind_of_order_is_decided_in_this_method": false, "net_moment_μB_per_formula_unit": 9.0, "magnetisation_T": 0.14, "site_moments_μB": {"Cu": -0.79, "Fe1": -4.06, "Fe2": 4.06, "F1": -0.1, "F2": -0.09, "F3": -0.04, "F4": 0.09, "F5": 0.07, "F7": 0.1, "F8": 0.08, "F9": 0.1, "F10": -0.09}, "list_of_orders": [{"order": "the ground state's order (spins opposed in all of the Fe1–Fe2 pairs at 3.71 Å, all of the Cu–Fe2 pairs at 3.95 Å, none of the Fe2–Fe2 pairs at 5.13 Å and none at 5.28 Å)", "energy_meV_per_magnetic_atom": -23}, {"order": "spins opposed in all of the Fe1–Fe2 pairs at 3.71 Å, all of the Cu–Fe2 pairs at 3.95 Å, all of the Fe2–Fe2 pairs at 5.13 Å and all at 5.28 Å", "energy_meV_per_magnetic_atom": -23}, {"order": "spins opposed in all of the Fe1–Fe2 pairs at 3.71 Å, all of the Cu–Fe2 pairs at 3.95 Å, all of the Fe2–Fe2 pairs at 5.13 Å and none at 5.28 Å", "energy_meV_per_magnetic_atom": -23}, {"order": "Cu opposed to Fe (spins opposed in none of the Fe1–Fe2 pairs at 3.71 Å, all of the Cu–Fe2 pairs at 3.95 Å, none of the Fe2–Fe2 pairs at 5.13 Å and none at 5.28 Å)", "energy_meV_per_magnetic_atom": -4.7}, {"order": "parallel spins", "energy_meV_per_magnetic_atom": 0}]}, "ground_state": {"method": "r²SCAN+U", "program": "dft", "energy_above_hull_meV_per_atom": 0}, "notes_on_the_results": {"notes": ["By their coarse meshes of k-points, the list's energies can be several meV off.", "The magnetic order is undecided, since the lowest states are too close to rank with confidence. One of them has opposed spins and no net moment, and the values are for another. Spins are opposed in all of the Fe1–Fe2 pairs at 3.71 Å and in all of the Cu–Fe2 pairs at 3.94 Å. The pairs that F bridges at over 140° are Fe–F–Fe at 3.71 Å (141°), all opposed; and Cu–F–Fe at 3.94 Å (145°), all opposed.", "This is the lowest state found from 43 collinear starts. The list's distances and energies, per Cu or Fe atom, are from rougher runs with fewer k-points, on the structure relaxed from parallel spins. With the two compared states relaxed and with the full k-points, this state lies 24 meV per Cu or Fe atom below parallel spins. The list leaves out further states, from −22 up.", "The electrons with a U may settle in several states, and this is the lowest that a search found in this cell."]}}